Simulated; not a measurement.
{"formula": "V2CrMn3", "space_group": "P4/mmm", "property": "orbital make-up of the electronic states", "method": {"name": "r²SCAN, with Löwdin's projections of the states", "program": "our DFT code", "known_error": "In our tests on 61 crystals, our DFT code and VASP agreed within 0.05 eV on a centre and 1 point on a share nine times in ten, but another choice of orbitals often changes a share by 10 to 60% of itself, and typically moves a centre by 0.1 eV, or by 0.3 for an early metal's d and 0.7 for a metal's p."}, "notes": ["Our DFT code projects the states on free atoms' orbitals, made orthogonal by Löwdin's method, and our own script averages over energy, so counts and shares are approximate.", "A shell's centre is the mean energy of the middle 80% of its filled states, over all its element's atoms, and its marks are the means around their 10% and 90% points. Its count includes its share of the bonds, so a formally empty shell has one too.", "Energies are from the Fermi level, and states are counted down to −12 eV, or −17 for V 3d and Cr 3d. A shell may have gaps between its marks, so its centre is a mean and needn't be a level. Weight in a distant band can pull a mark far out, and the centre too.", "Densities of states are of both spins, and are converged to about 5%, except beside narrow peaks and in dips. Those at the Fermi level are averaged over about 0.1 eV, so beside a steep edge they take in its tail.", "The rest of the states lies in shells that aren't named, such as most elements' outer s, or in no orbital, as between the atoms. Most metals' empty p shells aren't projected on, so their neighbours' counts and shares take in part of that weight.", "The remaining notes are on the crystal's structure and ground state.", "r²SCAN can give a metal moments that are too large, or that the real one lacks, and can choose the wrong order.", "r²SCAN's large moments on V or Mn made several metals' volumes over 5% too large in our tests."], "structure": {"cell": {"a": 3.012, "c": 9.044}, "sites": [["V", "2g", 0, 0, 0.3331], ["Cr", "1a", 0, 0, 0], ["Mn", "1d", 0.5, 0.5, 0.5], ["Mn", "2h", 0.5, 0.5, 0.1712]], "relaxed_in": "r²SCAN", "starting_structure": "a calculated one from the Alexandria database"}, "values": {"filled_shells": {"V 3d": {"electrons_per_atom": 3.9, "centre_eV": -1.87, "lower_mark_eV": -3.7, "upper_mark_eV": -0.6}, "Cr 3d": {"electrons_per_atom": 5.0, "centre_eV": -2.69, "lower_mark_eV": -4.1, "upper_mark_eV": -1.3}, "Mn 3d": {"electrons_per_atom": 5.7, "centre_eV": -2.78, "lower_mark_eV": -4.0, "upper_mark_eV": -1.2}}, "states_at_the_fermi_level_per_eV_per_atom": 0.33, "mean_states_per_eV_per_atom_in_ranges_from_the_fermi_level": {"−1.5 to 0 eV": 0.84, "−0.3 to 0 eV": 0.47, "0 to 0.3 eV": 0.36, "0 to 1.5 eV": 0.9}, "shares_at_the_fermi_level_percent": {"Mn 3d": 28, "V 3d": 27, "Cr 3d": 17, "the rest": 28}, "states_at_the_fermi_level_per_eV_per_atom_of_its_element": {"V 3d": 0.27, "Cr 3d": 0.33, "Mn 3d": 0.18}}, "ground_state": {"method": "r²SCAN", "program": "our DFT code", "energy_above_hull_meV_per_atom": 0, "magnetic_order": "ferrimagnetic"}, "notes_on_the_results": {"notes": ["Within 1.5 eV of the Fermi level the density of states, per eV and atom and averaged over about 0.1 eV, is highest (1.65) at +1.45 eV. Within 1.5 eV of the Fermi level it is lowest (0.33) at the Fermi level."]}, "run_times": {"this_property": ["Our DFT code, r²SCAN single point with density of states (6 atoms, 576 k-points, 3,872-point k-mesh for the density of states, spin-polarised): 24 s on 16 vCPUs (AMD EPYC)."]}}